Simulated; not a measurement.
{"series": "Capture at the (+3/+2) level of Bi_Si in silicon, alone and with a neighbouring defect", "what_changes": "the neighbour", "about": "These values are gathered from the members' own records, and the series may have further members that aren't given here. A pair of members is compared in the methods that have both. The methods disagree on it if two put it in opposite orders, each by more than any stated margin, and it's otherwise too close to tell if one is within that margin. Signs are counted likewise. A percentage is null where the mean size is within the margin. Agreement between methods doesn't show that they're right.", "quantities": [{"quantity": "the level above the valence band, in eV", "methods_and_checks": ["DFT, in supercells of 120 to 224 sites, with the screened hybrid HSE06, r²SCAN with 1/ε∞ of exact exchange (DD-r²SCAN), the middle-range hybrid HISS and plain r²SCAN. Each has its own band edges and its own curves, along the line between the two charges' minima. A small v is a vacancy. HSE06's levels passed their lab check, missing 55 measured ones, mostly in Si, Ge and GaN, by 0.13 eV on average (10% of the gap), while HISS's and r²SCAN's failed it. HSE06's differences within a host missed by 0.14 eV, nearly their own mean size, its only three in oxides were about 0.4 eV too shallow, and no gate oxide or silicon nitride was checked."], "members": [{"member": "Bi_Si–Si_i", "note": "+2 is never the stable charge. Its own record has further notes.", "HSE06": 0.33, "DD-r²SCAN": 0.25, "HISS": 0.45, "r²SCAN": 0.06}, {"member": "Bi_Si–Te_Si", "note": "+2 is never the stable charge. Its own record has further notes. It's outside the gap in r²SCAN.", "HSE06": 0.15, "DD-r²SCAN": 0.09, "HISS": 0.31, "r²SCAN": -0.1}], "agreement": {"margin": 0.03, "all methods": {"on_each_member's_sign": {"agree": 1, "disagree": 1}, "on_each_pair's_order": {"agree": 1, "disagree": 0}}, "DD-r²SCAN against HSE06": {"on_each_member's_sign": {"agree": 2, "disagree": 0}, "on_each_pair's_order": {"agree": 1, "disagree": 0}, "mean_difference": -0.07, "mean_absolute_difference_as_percent_of_the_mean_size": 29.2, "mean_absolute_difference_in_changes_between_members_as_percent_of_their_mean_size": 11.1}, "HISS against HSE06": {"on_each_member's_sign": {"agree": 2, "disagree": 0}, "on_each_pair's_order": {"agree": 1, "disagree": 0}, "mean_difference": 0.14, "mean_absolute_difference_as_percent_of_the_mean_size": 58.3, "mean_absolute_difference_in_changes_between_members_as_percent_of_their_mean_size": 22.2}, "r²SCAN against HSE06": {"on_each_member's_sign": {"agree": 1, "disagree": 1}, "on_each_pair's_order": {"agree": 1, "disagree": 0}, "mean_difference": -0.26, "mean_absolute_difference_as_percent_of_the_mean_size": 108.3, "mean_absolute_difference_in_changes_between_members_as_percent_of_their_mean_size": 11.1}}}, {"quantity": "the mean of the two charges' relaxation energies, in eV", "methods_and_checks": ["DFT, in supercells of 120 to 224 sites, with the screened hybrid HSE06, r²SCAN with 1/ε∞ of exact exchange (DD-r²SCAN), the middle-range hybrid HISS and plain r²SCAN. Each has its own band edges and its own curves, along the line between the two charges' minima. A small v is a vacancy. These missed their lab check: 20 in HSE06, mostly in GaN, were too large by 0.17 eV on average (53% of their mean), as an offset and not a factor, though changes within a host were good to 28%."], "members": [{"member": "Bi_Si–Si_i", "note": "+2 is never the stable charge. Its own record has further notes.", "HSE06": 0.25, "DD-r²SCAN": 0.28, "HISS": 0.31, "r²SCAN": 0.22}, {"member": "Bi_Si–Te_Si", "note": "+2 is never the stable charge. Its own record has further notes.", "HSE06": 0.17, "DD-r²SCAN": 0.17, "HISS": 0.2, "r²SCAN": 0.14}], "agreement": {"margin": 0.03, "all methods": {"on_each_member's_sign": {"agree": 2, "disagree": 0}, "on_each_pair's_order": {"agree": 1, "disagree": 0}}, "DD-r²SCAN against HSE06": {"on_each_member's_sign": {"agree": 2, "disagree": 0}, "on_each_pair's_order": {"agree": 1, "disagree": 0}, "mean_difference": 0.015, "mean_absolute_difference_as_percent_of_the_mean_size": 7.1, "mean_absolute_difference_in_changes_between_members_as_percent_of_their_mean_size": 37.5}, "HISS against HSE06": {"on_each_member's_sign": {"agree": 2, "disagree": 0}, "on_each_pair's_order": {"agree": 1, "disagree": 0}, "mean_difference": 0.045, "mean_absolute_difference_as_percent_of_the_mean_size": 21.4, "mean_absolute_difference_in_changes_between_members_as_percent_of_their_mean_size": 37.5}, "r²SCAN against HSE06": {"on_each_member's_sign": {"agree": 2, "disagree": 0}, "on_each_pair's_order": {"agree": 1, "disagree": 0}, "mean_difference": -0.03, "mean_absolute_difference_as_percent_of_the_mean_size": 14.3, "mean_absolute_difference_in_changes_between_members_as_percent_of_their_mean_size": 0.0}}}, {"quantity": "the classical barrier to capturing a hole, in eV, where the level is in the gap and the curves give one under 2.5", "methods_and_checks": ["DFT, in supercells of 120 to 224 sites, with the screened hybrid HSE06, r²SCAN with 1/ε∞ of exact exchange (DD-r²SCAN), the middle-range hybrid HISS and plain r²SCAN. Each has its own band edges and its own curves, along the line between the two charges' minima. A small v is a vacancy. These missed their lab check: half of 16 in HSE06 were 0.12 to 2.3 eV where the measured activation energy is under 0.09, so a high one doesn't show that the real capture is slow."], "members": [{"member": "Bi_Si–Si_i", "note": "+2 is never the stable charge. Its own record has further notes.", "HSE06": 0.0, "DD-r²SCAN": 0.01, "HISS": 0.0, "r²SCAN": 0.05}, {"member": "Bi_Si–Te_Si", "note": "+2 is never the stable charge. Its own record has further notes.", "HSE06": 0.0, "DD-r²SCAN": 0.01, "HISS": 0.0}], "agreement": {"margin": 0.03, "all methods": {"on_each_member's_sign": {"agree": 0, "disagree": 0, "too_close_to_tell": 2}, "on_each_pair's_order": {"agree": 0, "disagree": 0, "too_close_to_tell": 1}}, "DD-r²SCAN against HSE06": {"on_each_member's_sign": {"agree": 0, "disagree": 0, "too_close_to_tell": 2}, "on_each_pair's_order": {"agree": 0, "disagree": 0, "too_close_to_tell": 1}, "mean_difference": 0.01, "mean_absolute_difference_as_percent_of_the_mean_size": null, "mean_absolute_difference_in_changes_between_members_as_percent_of_their_mean_size": null}, "HISS against HSE06": {"on_each_member's_sign": {"agree": 0, "disagree": 0, "too_close_to_tell": 2}, "on_each_pair's_order": {"agree": 0, "disagree": 0, "too_close_to_tell": 1}, "mean_difference": 0.0, "mean_absolute_difference_as_percent_of_the_mean_size": null, "mean_absolute_difference_in_changes_between_members_as_percent_of_their_mean_size": null}}}]}